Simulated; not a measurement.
{"fragment": "SiH2N(C(CH3)(NCH3))(CH3)", "formula": "SiC4H11N2", "face": "Cu(111)", "about": "Part of a network of reactions for the thermal atomic layer deposition of Cu on itself. The slab was cut from the crystal at rev-vdW-DF2's lattice (a = 3.608 Å), and is 6.2 Å thick, with its lowest 50% of atoms held. In rev-vdW-DF2's tests of this slab with Cl, CO and an adatom, a finer k-mesh than the energies' moved an energy of adsorption by up to 0.02 eV (1.4%), a wider cell (where the site was the same) by 0.03 eV (2.2%), and more held layers by 0.04 eV (3.0%), where the percentages are of those energies' mean size.", "method": "Plane-wave PAW DFT. rev-vdW-DF2 made the structures and vibrations, from starts that learned potentials proposed, and r²SCAN+rVV10, optB88-vdW and RPBE are single points on those structures. optB88-vdW is close kin to rev-vdW-DF2, so their agreement shows little, and RPBE has no dispersion, so it binds large fragments too weakly. A star marks what is adsorbed. Each fragment is alone in its cell on a clean face, where a film that grows is crowded and rough. Energies are electronic, with no zero-point energy unless they say so. The slab is Cu64, with its lowest 32 atoms held, in a cell of 0.90 nm² by 25 Å, with a dipole correction. Its k-mesh is 2×2 shifted for structures and 4×4 shifted for energies, which are extrapolated from a Gaussian smearing of 0.2 eV. Each energy had a search for lower electronic states. rev-vdW-DF2's also tested for a magnet, and the other methods have spin only where it found one. Free molecules and solids were relaxed in rev-vdW-DF2 too, in cells and meshes of their own, and each method has one cutoff for them and the slab. Atoms count as bonded within 1.22 times the sum of their covalent radii plus 0.1 Å, and hollows of different stacking aren't told apart. Wavenumbers are with the slab held still, so by the reduced mass the stretch of a bond to one of its atoms is too low, by up to about half where that atom is much the lighter.", "search": "The learned potential PET-MAD relaxed 112 starts, which were made by docking it at random sites. It then tried 96 changes to the lowest. Another learned potential relaxed 144 more starts. DFT relaxed 5 of the proposed structures.", "known_errors": ["Against 9 binding energies of H, O and small molecules on Ru, Rh and Ir, derived from measurements, the mean absolute error was 0.33 eV (29% of the mean size) in rev-vdW-DF2, 0.49 (43%) in r²SCAN+rVV10, 0.33 (29%) in optB88-vdW and 0.29 (25%) in RPBE. In rev-vdW-DF2, all of them were too strong. RPBE's error is mostly that of NH₃ and two alkanes, which it binds too weakly or not at all. In rev-vdW-DF2, 7 differences between them of over 0.2 eV (0.61 on average) were 25% off, and 100% had the right sign. So rev-vdW-DF2 missed our pass mark (0.2 eV and 25%, with differences under 50% off and 85% right in sign). Trends between faces are barely tested. No measured case had a halogen, a precursor or a large ligand, or was on Mo or a compound.", "A random 75 early fragments were searched again, about three times as hard and from another seed. In rev-vdW-DF2 that found a state over 0.1 eV lower (3% of a mean formation energy) in 6 of them, by at most 0.8 eV. The larger ones among them had had about 50 to 65 starts on PET-MAD, where later ones have 112."], "first_starts_that_became_something_else_on_PET-MAD": {"[CH3][N]1[SiH]2[N]([CH3])[C]12[CH3]* + H*": 3, "SiHN(C(CH3)(NCH3))(CH3)* + H*": 2, "[CH3][N]1[SiH2]2[N]([CH3])[C]12[CH3]*": 1}, "formation_energy_eV": {"reaction": "4 CH4(g) + 2 NH3(g) + SiH4(g) → SiH2N(C(CH3)(NCH3))(CH3)* + 7.5 H2(g)", "rev-vdW-DF2": 2.95, "r²SCAN+rVV10": 3.16, "optB88-vdW": 2.82, "RPBE": 5.43, "range": "2.61 eV, 73% of their mean size (0.34 eV without RPBE)", "signs": "agree"}, "in_rev-vdW-DF2": {"bonded": "N to 1 Cu; Si to 3 Cu", "bonds_to_the_slab_Å": {"N5–Cu(s)": [2.07], "Si16–Cu(s)": [2.41, 2.54, 2.56]}, "own_bonds_Å": {"C1–N5": 1.46, "N5–C6": 1.32, "C6–C7": 1.51, "C6–N11": 1.36, "N11–C12": 1.47, "N11–Si16": 1.82, "Si16–H17": 1.5, "Si16–H18": 1.5}, "bader_charge_e": -0.04, "bader_charges_e": {"C1": 0.32, "N5": -1.11, "C6": 1.01, "C7": 0.01, "N11": -1.41, "C12": 0.33, "Si16": 1.93}, "work_function_eV": {"clean": 5.02, "with_it": 3.71}, "d_band_centre_of_the_bonded_atoms_when_clean_eV": -2.44, "largest_move_of_a_slab_atom_Å": 0.26, "wavenumbers_cm-1": "46 54 74 83 103 111 143 165 207 213 224 237 274 319 349 392 419 515 540 645 704 748 828 870 964 997 1024 1073 1088 1104 1125 1166 1336 1360 1373 1405 1415 1417 1430 1436 1447 1453 1518 2064 2077 2852 2912 2936 2948 2968 2969 2998 3016 3075", "poses_and_their_eV_above_it_on_the_structures_mesh": [["N to 1 Cu; Si to 3 Cu", 0.0], ["N to 1 Cu; Si to 3 Cu", 0.02]], "structure_Å": "C1 0.00 0.00 2.85; H2 -0.74 -0.71 2.45; H3 -0.02 -0.07 3.95; H4 -0.33 1.01 2.55; N5 1.31 -0.35 2.30; C6 2.38 0.08 2.94; C7 2.35 1.23 3.91; H8 2.64 0.92 4.92; H9 1.36 1.70 3.95; H10 3.07 2.00 3.58; N11 3.58 -0.53 2.73; C12 4.81 0.08 3.23; H13 5.67 -0.51 2.87; H14 4.94 1.11 2.85; H15 4.84 0.09 4.33; Si16 3.65 -2.22 2.04; H17 2.52 -2.90 2.75; H18 4.89 -2.71 2.74; Cu(s) 1.27 -0.68 0.25; Cu(s) 2.56 -2.91 0.01; Cu(s) 5.07 -2.89 0.05; Cu(s) 3.84 -0.70 -0.01"}, "run_times": ["a search for a fragment's poses with the learned potential PET-MAD (82 atoms): 1,882 s on 16 vCPUs (Intel Xeon).", "relaxations with a learned potential, and not DFT (82 atoms): 32 s on one shared H100.", "rev-vdW-DF2 relaxation of a slab, 6 runs (64 to 82 atoms): 33 to 470 s each on 16 vCPUs (AMD EPYC, Intel Xeon).", "rev-vdW-DF2 single point on a slab, with a search for lower electronic states, 3 runs (64 to 82 atoms): 22 to 497 s each on 16 vCPUs (AMD EPYC).", "r²SCAN+rVV10 single point on a slab, with a search for lower electronic states, 2 runs (64 to 82 atoms): 182 to 210 s each on 16 vCPUs (AMD EPYC).", "optB88-vdW single point on a slab, with a search for lower electronic states, 2 runs (64 to 82 atoms): 73 to 320 s each on 16 vCPUs (Intel Xeon).", "RPBE single point on a slab, with a search for lower electronic states, 2 runs (64 to 82 atoms): 50 to 96 s each on 16 vCPUs (AMD EPYC).", "rev-vdW-DF2 force constants of an adsorbate by finite differences in the DFT code, 3 runs (82 atoms): 696 to 1,645 s each on 16 vCPUs (AMD EPYC, Intel Xeon)."]}